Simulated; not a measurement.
{"formula": "Mn3Sn", "space_group": "P6_3/mmc", "property": "sound speeds, the Debye temperature, and rough estimates of the thermal conductivity", "method": {"name": "Christoffel's equation for sound, starting from the crystal as relaxed in rVV10", "program": "VASP 6.6.1", "run_in": "rVV10", "by_quantity": ["Debye temperature, longitudinal speed of sound, transverse speed of sound: rVV10, from the elastic constants"], "in_general": "The elastic constants, from strained cells in the ground state's own method, give the speeds and the Debye temperature. Cahill's model gives the conductivity of a glass, and Slack's formula a rough one for the crystal, with no scattering calculated and the anharmonicity guessed from Poisson's ratio. In our test on 51 measured crystals, with r²SCAN's elastic constants, Slack's was typically off by a factor of 2.6, either way. The ground state's own program gives the stresses. Our own scripts fit the elastic constants to them, and apply the published formulas.", "caveats": ["Real crystals have a little extra Mn on the Sn sites. This is the ideal Mn₃Sn."]}, "structure": {"cell": {"a": 5.462, "c": 4.354}, "sites": [["Mn", "6h", 0.8466, 0.6932, 0.25], ["Sn", "2c", "1/3", "2/3", 0.25]], "relaxed_in": "rVV10", "starting_structure": "a measured one from the Crystallography Open Database"}, "values": {"longitudinal_sound_speed_of_a_polycrystal_in_km/s": 5.17, "shear_sound_speed_of_a_polycrystal_in_km/s": 2.68, "Debye_mean_of_the_sound_speeds_in_km/s": 2.95, "highest_sound_speed_in_any_direction_in_km/s": 5.8, "lowest_sound_speed_in_any_direction_in_km/s": 2.04, "acoustic_impedance_of_a_polycrystal_in_MRayl": 43.3, "Debye_temperature_from_the_elastic_constants_in_K": 364, "least_lattice_thermal_conductivity_at_300_K_by_Cahill's_model_in_W/(m_K)": 0.9, "lattice_thermal_conductivity_at_300_K_by_Slack's_formula_in_W/(m_K)": null}, "notes_on_the_results": {"notes": ["Sound, from the elastic constants by VASP's rVV10: in a polycrystal 5.17 km/s lengthwise and 2.68 in shear, from a bulk modulus of 144 GPa, a shear modulus of 60.1 GPa and a density of 8.37 g/cm³. Its acoustic impedance is 43.3 MRayl.", "The three waves' speeds in km/s are 5.54, 3.06 and 2.04 along a; 5.80, 2.04 and 2.04 along c. Over all directions they range from 2.04 to 5.80.", "Debye temperature: 364 K, from a mean speed of 2.95 km/s, which is over the single crystal's directions and weights the slowest waves most.", "Cahill's model gives 0.90 W/(m K) at 300 K for the conductivity that its lattice would have as a glass, which is roughly the least that it could have.", "In rVV10 it is a metal, whose electrons carry and scatter heat, so Slack's estimate is left out."]}, "run_times": {"this_calculation": ["The learned potential PET-OMat, finite-difference Hessian to precondition DFT's relaxation, 5 runs (8 atoms): 7 to 10 s each on 4 vCPUs (AMD EPYC), summing to 44 s.", "VASP, rVV10 relaxation in a fixed cell for the elastic constants, 5 runs (8 atoms, 2,704 k-points, spin-polarised): from 9.3 min (1 step) to 5.0 h (5 steps) on 16 vCPUs, summing to 10 h.", "Together these used 166 vCPU-hours."]}}